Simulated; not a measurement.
{"formula": "Rb2VCl5F", "space_group": "I4mm", "property": "relaxed structure and formation energy", "method": {"name": "r²SCAN+U+rVV10 (U = 1 eV on V)", "program": "dft", "known_error": "On oxides and halides with a U in our tests, it missed measured formation enthalpies by 0.03 eV per atom and volumes by 2% on average. Its competing phases and elements may have used any of our builds. Put on one zero, their energies agreed within 0.13 meV per atom in nine of ten, but about one magnetic run in fifty ended in another state."}, "notes": ["A learned potential took the relaxation's first steps, and DFT finished it. No distortion of lower symmetry was looked for, except any that an order of spins or orbitals brings, so the crystal may be unstable against one.", "The hull is built from a list of measured and predicted phases of these elements, in the same method. Most of those were relaxed by a learned potential and then loosely by DFT, which in a few left the potential's cell as it was.", "The energies of the metals with a U, and of O₂, F₂ and Cl₂, each have a shift that is fitted to measured formation enthalpies.", "In our tests on fluorides of Cr and Co, the method favoured the metal's higher valence by about 0.2 eV per metal atom, which bears on the energy above the hull.", "A label such as Cl1 counts that element's sites, in the structure's order.", "The formation energy is relative to bcc Rb, V's fitted energy, Cl₂'s fitted energy and F₂'s fitted energy.", "Our list of phases has no other structure of this formula, so none was compared.", "Its gap is called direct or indirect in the zone of the magnetic cell, which is twice as large as the crystal's primitive cell and folds its bands.", "In our tests on five chlorides and bromides, the gap in r²SCAN with a U was up to 1.5 eV too narrow. We have tested no fluoride, whose gap may be several eV too narrow.", "r²SCAN+U+rVV10 can choose the wrong magnetic order, or give one to a crystal that really has none.", "A U can give moments to a compound with one d electron that really has none, as it does the metal SrVO₃, and VO₂, whose ions really pair."], "caution": "Some of these results are doubtful; see the notes after them.", "structure": {"cell": {"a": 7.061, "c": 9.207}, "sites": [["Rb", "4b", 0, 0.5, 0], ["V", "2a", 0, 0, 0.2513], ["Cl", "2a", 0, 0, 0.0041], ["Cl", "8c", 0.2351, 0.2351, 0.2502], ["F", "2a", 0, 0, 0.4436]], "relaxed_in": "r²SCAN+U+rVV10 (U = 1 eV on V)", "before_relaxation": {"source": "a calculated one from the Alexandria database", "space_group": "I4mm", "cell": {"a": 7.303, "c": 9.65}, "sites": [["Rb", "4b", 0, 0.5, 0], ["V", "2a", 0, 0, 0.2499], ["Cl", "2a", 0, 0, 0.0116], ["Cl", "8c", 0.2298, 0.2298, 0.2503], ["F", "2a", 0, 0, 0.4382]]}}, "values": {"formation_energy_eV_per_atom": -2.02, "energy_above_hull_meV_per_atom": 4, "band_gap_eV": 1.41, "gap_is_direct": true, "least_direct_gap_eV": 1.41, "density_g_per_cm3": 3.03, "volume_Å3_per_atom": 25.5, "magnetic_order": "antiferromagnetic", "kind_of_order_is_decided_in_this_method": true, "net_moment_μB_per_formula_unit": 0.0, "dimensions_of_bonding": 3, "is_polar": true, "nearest_neighbours_Å": {"V–F": 1.77, "V–Cl": 2.28, "Rb–Cl": 3.4}, "neighbours": {"Rb": "10 Cl (8 at 3.40 and 2 at 3.53 Å) and 2 F at 3.57 Å [RbCl₁₀F₂ cuboctahedron]", "V": "1 F at 1.77 Å and 5 Cl (1 at 2.28 and 4 at 2.35 Å) [VFCl₅ octahedron]", "Cl1": "1 V at 2.28 Å and 4 Rb at 3.53 Å", "Cl2": "1 V at 2.35 Å and 4 Rb at 3.40 Å", "F": "1 V at 1.77 Å and 4 Rb at 3.57 Å"}, "lowest_mixture_of_other_formulas": [{"formula": "Rb2VCl6", "space_group": "Fm-3m", "share_of_atoms": 0.833, "formation_energy_eV_per_atom": -1.79, "structure_is_from": "the Materials Project"}, {"formula": "Rb2VF6", "space_group": "P-3m1", "share_of_atoms": 0.167, "formation_energy_eV_per_atom": -3.19, "structure_is_by_analogy": true}], "energy_above_that_mixture_meV_per_atom": 4}, "notes_on_the_results": {"notes": ["The lowest orders that were compared lie within 1 meV per magnetic atom of each other, so in this method the crystal would order only below about 10 K, if at all, unless other pairs of spins couple more strongly.", "Occupations of the d shells' natural orbitals, out of 1 for each spin, with U = 1 eV on V: V, majority 0.99, 0.39, 0.36, 0.21 × 2 and minority 0.34, 0.33, 0.16 × 2, 0.11.", "The electrons with a U may settle in several states, and this is the lowest that a search found in this cell."]}, "run_times": {"relaxation_and_ground_state": ["The learned potential PET-OMat, first guess at the structure, which DFT may not use (9 atoms): 14 s on 4 vCPUs (AMD EPYC).", "r²SCAN+U+rVV10 single point, 11 runs: from 4 s (9 atoms, 3×3×3 k-mesh, light settings) to 18 s (9 atoms, 192 k-points, spin-polarised) on 4 vCPUs (AMD EPYC), summing to 1.9 min.", "r²SCAN+U+rVV10 single point (18 atoms, 96 k-points, spin-polarised): 32 s on 16 vCPUs (Intel Xeon).", "r²SCAN+U+rVV10 search for the lowest filling of the orbitals, 2 runs (spin-polarised, light settings): 24 s (18 atoms, 8 k-points) and 36 s (9 atoms, 2×2×2 k-mesh) on 4 vCPUs (AMD EPYC).", "r²SCAN+U+rVV10 relaxation (9 atoms, 75 k-points, spin-polarised, 6 steps): 14 s on 16 vCPUs (Intel Xeon).", "r²SCAN+U+rVV10 single point with band energies, 3 runs (18 atoms, 96 k-points, spin-polarised): from 20 s (bands at 42 k-points) to 25 s (bands at 13 k-points) on 16 vCPUs, summing to 68 s.", "Together these used 43 vCPU-minutes."]}}